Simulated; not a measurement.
{"formula": "AgZn2F6", "space_group": "P4_2/mnm", "property": "band gap", "method": {"name": "HSE06, without phonons or spin–orbit coupling", "program": "dft", "known_error": "We have no test on such magnets, and in our tests on 44 magnetic insulators of 3d metals HSE06 missed the measured gap by 0.7 eV on average."}, "notes": ["Whether the gap is direct is judged in the zone of the magnetic cell, which is twice as large as the crystal's primitive cell and folds its bands.", "The remaining notes are on the crystal's structure and ground state.", "r²SCAN can choose the wrong magnetic order, or give one to a crystal that really has none."], "structure": {"cell": {"a": 4.739, "c": 9.983}, "sites": [["Ag", "2a", 0, 0, 0], ["Zn", "4e", 0, 0, 0.3303], ["F", "4f", 0.3118, 0.3118, 0], ["F", "8j", 0.2925, 0.2925, 0.3192]], "relaxed_in": "r²SCAN", "starting_structure": "a calculated one from the Alexandria database"}, "values": {"band_gap_eV": 2.53, "gap_type": "indirect, but nearly direct", "least_direct_gap_eV": 2.55, "sizes_of_the_largest_moments_within_atomic_spheres_μB": {"Ag": 0.64}}, "ground_state": {"method": "r²SCAN", "program": "dft", "energy_above_hull_meV_per_atom": 38, "band_gap_eV": 0.75, "magnetic_order": "antiferromagnetic"}, "run_times": {"this_property": ["HSE06 single point with band energies (36 atoms, 45 k-points, bands at 10 k-points, spin-polarised): 2.7 min on 32 vCPUs (AMD EPYC)."]}}